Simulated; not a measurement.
{"formula": "Cr2Rh9Pt", "space_group": "P-1", "property": "plasma frequency and Fermi velocity", "method": {"name": "r²SCAN", "program": "The DFT code and BoltzTraP2 26.3.1", "known_error": "In our tests on 28 metals, its plasma frequencies missed the measured ones by 13% in the median and were mostly too high, most of all in the magnets Fe and FeSn, at 1.7 and 2.6 times the measured."}, "notes": ["These are the figures of the magnetic order that is given, and can change much with that order.", "The remaining notes are on the crystal's structure and ground state.", "r²SCAN puts the magnetic metals Cr, Fe and Co too low in energy beside many of their compounds, so one that has been made can seem unstable, most of all where that element is among its competing phases.", "r²SCAN can give a metal moments that are too large, or that the real one lacks, and can choose the wrong order."], "caution": "Some of these results are doubtful; see the notes after them.", "values": {"plasma_frequency_eV": null, "rms_fermi_velocity_1e5_m_per_s": null, "resistivity_times_mean_free_path_1e-16_ohm_m2": null}, "structure": {"cell": {"a": 4.655, "b": 6.027, "c": 6.579, "alpha": 68.62, "beta": 90, "gamma": 74.98}, "sites": [["Cr", "2i", 0.415, 0.2514, 0.9198], ["Rh", "1a", 0, 0, 0], ["Rh", "2i", 0.0875, 0.2506, 0.5872], ["Rh", "2i", 0.1628, 0.4986, 0.1644], ["Rh", "2i", 0.2526, 0.7546, 0.756], ["Rh", "2i", 0.3319, 0.0038, 0.3278], ["Pt", "1h", 0.5, 0.5, 0.5]], "relaxed_in": "r²SCAN", "starting_structure": "a calculated one from the Alexandria database"}, "ground_state": {"method": "r²SCAN", "program": "dft", "energy_above_hull_meV_per_atom": 29, "magnetic_order": "antiferromagnetic"}, "notes_on_the_results": {"notes": ["The sums over the Fermi surface are at 300 K, without spin–orbit coupling. The plasma frequency is Drude's, unscreened. All electrons are taken to have one mean free path λ, which isn't calculated. Correlations that make electrons heavier are left out. The figures below failed a check, so they are only a guide, and aren't given as values.", "The plasma frequency is 3.59 eV at 4° from [110], 3.24 at 19° from [1−10] and 3.02 at 2° from the normal to the ab plane, with a root mean square of 3.29. The root-mean-square velocity is 2.37 × 10⁵ m/s. On their own k-mesh, these sums have 1.02 states per eV and atom at the Fermi level.", "The resistivity times λ is 10.3 × 10⁻¹⁶ Ω m² along [110], 12.3 at 16° from [1−10] and 13.8 at 4° from the normal to the ab plane, with a harmonic mean of 11.9.", "These figures aren't settled: between the two densest k-meshes that were used, the lowest, the middle and the highest plasma frequency differ by 0.25, 0.24 and 0.21 eV, and their root mean square by 7%.", "These figures fail our check of the slopes at some points, where the interpolated ones are about 8% too shallow."]}, "run_times": {"this_property": ["r²SCAN single point with band energies, 58 runs (24 atoms, 280 k-points, spin-polarised): from 97 s (bands at 160 k-points) to 8.2 min (bands at 222 k-points) on 16 vCPUs, summing to 2.7 h.", "BoltzTraP2, band interpolation and Boltzmann transport, 4 runs (24 atoms): from 6 s (38 bands, 123 irreducible k-points) to 34 s (44 bands, 2,450 irreducible k-points) on 4 vCPUs (Intel Xeon), summing to 58 s.", "BoltzTraP2, band interpolation and Boltzmann transport (24 atoms, 46 bands, 7,284 irreducible k-points): 2.3 min on 32 vCPUs (Intel Xeon).", "Together these used 44 vCPU-hours."]}}